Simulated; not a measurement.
{"reaction": "[Hf(C₄H₄O₆)(H₂O)₆]²⁺ ⇌ [Hf(C₄H₃O₆)(H₂O)₅]⁺ + H₂O + H⁺", "what": "Loss of a proton from Hf(IV) with 1 × L-tartrate, at a net charge of +2", "ligand": {"name": "L-tartrate", "as_a_neutral_molecule": "C₄H₆O₆", "SMILES_without_its_movable_protons,_and_with_its_donors_numbered": "[O-:2]C(=[O:3])[C@H]([O-:1])[C@@H]([O-:6])C([O-:4])=[O:5]"}, "about": "An equilibrium in water at 25 °C and infinite dilution, of the sort that decides what wet etches, cleans and polishes dissolve and keep in solution. A complex here has one central atom, and is given in its lowest form found, with whatever number of bound waters that has. Ions and ligands are crossed to fill series, so many of these species would really precipitate, polymerise or react further, or form too slowly to be seen, and none of that is considered.", "series": ["Loss of a proton from M(IV) with 1 × L-tartrate, at a net charge of +2", "Loss of a proton from Hf(IV) with 1 × L, at a net charge of +2", "Loss of a proton from Hf(IV) with n × L-tartrate, at a net charge of +2", "Loss of a proton from Hf(IV) with 1 × L-tartrate, at a net charge of q"], "method": {"solvent": "There are two models of the water, both inside a continuum. The fuller one gives each solute 12 explicit outer waters, beyond any that are bound to its centre. The other has no outer waters. The continuum has no hydrogen bonds, and hydrates small or highly charged ions too weakly, so without outer waters a reaction that neutralises charge is often too favourable by many powers of ten.", "structures": "The learned potential OrbMol-v2, with a cheap continuum and corrections from DFT, searched the number of bound waters, the donors, the protons' places, the shape and the conformation. The lowest forms were then relaxed in B3LYP-D4 by PySCF, in C-PCM water with SMD's radii, with def2-SVP on H to F, def2-TZVP on heavier atoms (less the main groups' f functions), and diffuse functions on N, chalcogens and halogens. They were ranked by their free energy in ωB97M-V, the main method, less 8 kJ/mol for each bound water, which is our estimate of its gain from outer waters. The lowest was given outer waters, as were any close second and any likely form with one or two more bound waters, which may last only among outer ones. The lowest of those was then taken, by that method and the potential's vibrations, or by DFT's own where those were in doubt. It's used in every method. The model with no outer waters uses the form from which that cluster was begun, which needn't be its own lowest. Except under its clusters, a species is described below as it is with no outer waters.", "outer_waters": "The learned potential searched about 250 arrangements of the outer waters on that form, and B3LYP-D4 relaxed the whole of the likeliest cluster in which the solute keeps its protons and ligands. Its vibrations are from one-sided differences of DFT's forces, less the potential's estimate of their anharmonic error. A solute X has the chemical potential of X(H₂O)₁₂, less that of (H₂O)₁₂ at a twelfth of the liquid's concentration. One minimum so stands for the liquid's many arrangements. Bound waters may come off as it relaxes, which leaves more than 12 outer ones, and those further ones are subtracted at water's own chemical potential. The solute's conformation isn't searched again among the waters, so it may keep an inner hydrogen bond that they would really open. A free ligand, or an ion with only water's ligands, usually has the mean of two or three independent searches. Any CCSD(T) value with outer waters is ωB97M-V's, plus what CCSD(T) changes in the reaction without them, in which each proton is for this counted as H₃O⁺ less H₂O. There is none if a species has another form among the waters.", "free_energies": "All methods share the terms for nuclear motion: a rigid rotor with B3LYP-D4's unscaled harmonic vibrations, from differences of its forces, with Grimme's free-rotor entropy for modes under about 100 cm⁻¹. Small imaginary wavenumbers, which waters' nearly free turns often give, count as real. The terms include the spin's multiplicity and the symmetry number, which for a complex and its clusters is that of its donors on the nearest ideal polyhedron, halved if it's chiral and its ligand isn't. A linear complex has the whole molecule's, if that is larger. Other forms, conformers and orbital degeneracy aren't counted. Solutes are at 1 mol/L, and water is the pure liquid.", "stand_ins": "So it searched again, with a closed-shell element standing in for the centre, for the outer waters of [Hf(C₄H₄O₆)(H₂O)₆]²⁺, and for the outer waters of [Hf(C₄H₃O₆)(H₂O)₅]⁺. DFT relaxed both results with the real element, and the second was taken if it was clearly lower or a new form.", "energies": "Final energies are single points by PySCF, in the def2-TZVPD basis with density fitting, in SMD's continuum of water at 25 °C, with SMD18's radii for Br and I and at least 2 Å for each metal. Elements past Kr have def2's scalar-relativistic core potentials, and there is no other relativity, no spin–orbit coupling and no counterpoise correction. The second continuum is C-PCM, with 1.2 times the van der Waals radii (1.32 Å for H, and at least 2.4 Å for metals) and no surface tensions. The values in a vacuum are on the same structures. There most ions with two or more negative charges don't bind their last electrons, which only the basis holds in.", "water": "With outer waters, a water molecule's chemical potential is the step from (H₂O)₁₂ to (H₂O)₁₃, by the means of about 16 searches of each. Without them, it's that of one molecule in the continuum, at 55.34 mol/L.", "protons": "With outer waters, the proton's chemical potential is calculated, as the step from (H₂O)₁₂ to H⁺(H₂O)₁₂. Without them it isn't calculated: its hydration free energy is −1112.5 kJ/mol, which Tissandier and colleagues derived from measurements (as given by Kelly, Cramer and Truhlar, J. Phys. Chem. B 111, 408).", "properties": "Charges, spins and Wiberg's bond orders are of ωB97M-V's orbitals in SMD, in intrinsic atomic orbitals that are built on the free atoms' Hartree–Fock orbitals. The frontier levels are that calculation's too, where the lowest empty one is often a diffuse state, and the dipole is about the centre of mass.", "tests": "Of 464 species that were searched again with twice the starts, 13 came out over 14 kJ/mol lower with outer waters, which is 2.5 powers of ten in a constant, and 13 as much higher. The largest fall was 25 kJ/mol. Of 925 searches of outer waters on ions that had several, 1 ended over 25 kJ/mol above their middle one, or the lower of two. Such a stray is left out, but wouldn't be noticed in a complex with a ligand, which nearly always has only one. In 189 reactions with no outer waters, ωB97M-V/def2-QZVPPD was 2.9 kJ/mol from the main method on average (4.2% of their free energies' mean size). In 189 reactions with no outer waters, ωB97M-V by Psi4 was 0.9 kJ/mol from the main method on average (1.3% of their free energies' mean size).", "runs": "The runs below include those on rival forms, whose warnings needn't apply to the forms that are used."}, "results": [{"model": "with 12 outer waters", "equation": "[Hf(C₄H₄O₆)(H₂O)₆]²⁺ ⇌ [Hf(C₄H₃O₆)(H₂O)₅]⁺ + H₂O + H⁺", "known_error": "Against 183 pKa values of complexes and oxoacids that were measured, or follow from measured constants, ωB97M-V's values with 12 outer waters were 1.6 powers of ten off on average (26% of their mean size), with a mean error of −0.3. The other methods' average misses were: PBE0-D3(BJ) 2.2, r²SCAN-D4 2.6, CCSD(T) 2.1 (on 81). Between like-charged cases that differ only in the ion or the ligand, the 1548 changes were off by 55% of their measured mean size, and 90% of the 1221 of a power of ten or more had the right sign. Within one oxidation state, the 563 changes were off by 80% of their measured mean size, and 85% of the 362 of a power of ten or more had the right sign. The check of ωB97M-V, whose marks were 2 powers of ten, 50% and 85%, was missed. For the 27 with this case's charges, the mean error was −0.4, with a standard deviation of 1.6. For the 9 with this ligand, the mean error was −1.7, with a standard deviation of 3.1. Too few have this ion to give an error for those.", "scatter": "Independent searches of one solute's outer waters scatter by about 6 kJ/mol, which here is a standard deviation of about 1.4 in the value.", "pKa": {"ωB97M-V": -2.7, "PBE0-D3(BJ)": -3.5, "r²SCAN-D4": -4.0}, "agreement": "The 3 methods agree in sign, and span 1.3, or 48% of ωB97M-V's value. They share the structures and the model of the water, whose errors aren't in that spread."}, {"model": "with no outer waters", "equation": "[Hf(C₄H₄O₆)(H₂O)₆]²⁺ ⇌ [Hf(C₄H₃O₆)(H₂O)₅]⁺ + H₂O + H⁺", "known_error": "Against 184 pKa values of complexes and oxoacids that were measured, or follow from measured constants, ωB97M-V's values with no outer waters were 3.7 powers of ten off on average (61% of their mean size), with a mean error of −1.6. The other methods' average misses were: PBE0-D3(BJ) 3.7, r²SCAN-D4 3.6, LC-ωPBE-D3(BJ) 3.8, CCSD(T) 4.3 (on 98). Between like-charged cases that differ only in the ion or the ligand, the 1583 changes were off by 91% of their measured mean size, and 87% of the 1256 of a power of ten or more had the right sign. Within one oxidation state, the 564 changes were off by 118% of their measured mean size, and 85% of the 363 of a power of ten or more had the right sign. The check of ωB97M-V, whose marks were 2 powers of ten, 50% and 85%, was missed. For the 27 with this case's charges, the mean error was −3.1, with a standard deviation of 2.6. For the 9 with this ligand, the mean error was −3.4, with a standard deviation of 1.5. Too few have this ion to give an error for those.", "pKa": {"ωB97M-V": -5.5, "PBE0-D3(BJ)": -2.9, "r²SCAN-D4": -3.9, "LC-ωPBE-D3(BJ)": -3.2}, "agreement": "The 4 methods agree in sign, and span 2.6, or 47% of ωB97M-V's value. They share the structures and the model of the water, whose errors aren't in that spread.", "in_another_continuum": {"ωB97M-V in C-PCM": -9.2}}], "free_energy's_parts_kJ_per_mol": {"ωB97M-V energy in a vacuum": 667.2, "ωB97M-V SMD solvation": 502.3, "the protons' cited hydration": -1112.5, "B3LYP-D4 nuclear motion, with spin and symmetry": -88.6, "total with no outer waters": -31.6, "ωB97M-V change to the model with outer waters": 16.4, "total with 12 outer waters": -15.2}, "species": [{"species": "[Hf(C₄H₄O₆)(H₂O)₆]²⁺", "spin": "singlet", "coordination_number": 8, "shape": "square antiprismatic", "bonds_to_the_centre": [{"donor": "alcohol O of C₄H₄O₆", "B3LYP-D4_lengths_Å": [2.01], "ωB97M-V_bond_orders": [0.81]}, {"donor": "carboxyl O of C₄H₄O₆", "B3LYP-D4_lengths_Å": [2.165], "ωB97M-V_bond_orders": [0.51]}, {"donor": "H₂O", "B3LYP-D4_lengths_Å": [2.242, 2.257, 2.286, 2.295, 2.297, 2.298], "ωB97M-V_bond_orders": [0.4, 0.38, 0.36, 0.35, 0.34, 0.35]}], "ωB97M-V_charges_e": {"Hf": 1.78, "C₄H₄O₆": -1.04, "H₂O, on average": 0.21}, "the_ligands'_movable_protons_are_on": {"alcohol O": 1, "carboxyl O": 1}, "most_positive_proton": {"on": "O", "ωB97M-V_charge_e": 0.447, "B3LYP-D4_bond_length_Å": 0.972}, "ωB97M-V_levels_eV": {"highest filled": -10.123, "lowest empty": 0.331}, "ωB97M-V_dipole_D": 29.19, "ωB97M-V_SMD_solvation_energy_kJ_per_mol": -1112.1, "B3LYP-D4_zero_point_energy_kJ_per_mol": 640.1, "symmetry_number": 1, "searched": {"relaxations by the learned potential": 264, "constitutions ranked by DFT": 32, "forms that DFT began to relax": 9}, "other_forms": [{"form": "[Hf(C₄H₄O₆)(H₂O)₅]²⁺", "spin": "singlet", "shape": "dodecahedral", "donors": {"carboxyl O of C₄H₄O₆": 2, "alcohol OH of C₄H₄O₆": 1, "H₂O": 5}, "the_ligands'_movable_protons_are_on": {"alcohol O, bound to the centre": 1, "alcohol O": 1}, "free_energy_above_it_with_no_outer_waters_kJ_per_mol": {"ωB97M-V": -0.6, "PBE0-D3(BJ)": 2.0, "r²SCAN-D4": 5.0, "LC-ωPBE-D3(BJ)": -4.2}}, {"form": "[Hf(C₄H₅O₆)(OH)(H₂O)₆]²⁺", "spin": "singlet", "shape": "dodecahedral", "donors": {"carboxyl O of C₄H₅O₆": 1, "H₂O": 6, "OH": 1}, "the_ligands'_movable_protons_are_on": {"alcohol O": 2, "carboxyl O": 1}, "free_energy_above_it_with_no_outer_waters_kJ_per_mol": {"ωB97M-V": 21.0, "PBE0-D3(BJ)": 21.4, "r²SCAN-D4": 16.7, "LC-ωPBE-D3(BJ)": 27.1}}], "B3LYP-D4_harmonic_wavenumbers_cm⁻¹": "32 46 54 57 92 98 122 124 138 143 162 167 169 177 186 194 200 213 215 237 241 254 259 267 268 284 300 306 308 312 327 334 338 352 368 380 383 407 435 486 494 550 556 593 597 606 626 634 645 683 686 699 778 788 847 898 912 924 1000 1081 1152 1198 1221 1248 1296 1330 1344 1364 1384 1572 1575 1576 1589 1635 1655 1689 1783 3051 3109 3300 3581 3729 3733 3738 3739 3744 3786 3793 3806 3813 3817 3819 3820", "B3LYP-D4_atoms_Å": "Hf 0.000 0.000 0.000; O -1.275 1.595 0.719; C -0.785 2.776 0.931; O -1.425 3.738 1.351; C 0.716 2.869 0.600; O 1.134 1.659 0.047; C 1.524 3.211 1.864; O 1.321 2.233 2.882; C 3.013 3.283 1.511; O 3.801 2.448 2.174; O 3.454 4.051 0.679; H 0.855 3.701 -0.111; H 1.224 4.207 2.222; O 1.151 -0.021 -1.976; O -0.219 -2.153 -0.773; O -1.428 0.444 -1.690; O -1.969 -0.929 0.730; O 2.001 -1.043 0.418; O 0.226 -0.126 2.227; H 1.063 2.659 3.714; H 3.250 1.928 2.799; H 1.422 -0.831 -2.438; H 1.884 0.613 -2.042; H -1.012 -2.414 -1.271; H 0.530 -2.632 -1.163; H -2.375 0.532 -1.491; H -1.354 -0.050 -2.523; H -2.474 -0.362 1.337; H -1.936 -1.811 1.138; H 2.097 -1.681 1.144; H 2.510 -1.401 -0.329; H 0.547 -0.914 2.693; H 0.685 0.671 2.603", "forms_compared_with_outer_waters": {"about": "Each is from its own search, and as DFT left it. Their free energies are by ωB97M-V and the learned potential's vibrations, and are unsure by about 10 kJ/mol. ", "forms": [{"form": "[Hf(C₄H₄O₆)(H₂O)₆]²⁺", "spin": "singlet", "shape": "square antiprismatic", "donors": {"carboxyl O of C₄H₄O₆": 1, "alcohol O of C₄H₄O₆": 1, "H₂O": 6}, "the_ligands'_movable_protons_are_on": {"alcohol O": 1, "carboxyl O": 1}, "free_energy_kJ_per_mol": 0}, {"form": "[Hf(C₄H₄O₆)(H₂O)₅]²⁺", "spin": "singlet", "shape": "dodecahedral", "donors": {"carboxyl O of C₄H₄O₆": 2, "alcohol OH of C₄H₄O₆": 1, "H₂O": 5}, "the_ligands'_movable_protons_are_on": {"alcohol O, bound to the centre": 1, "alcohol O": 1}, "free_energy_kJ_per_mol": 10}, {"form": "[Hf(C₄H₅O₆)(OH)(H₂O)₆]²⁺", "spin": "singlet", "shape": "dodecahedral", "donors": {"carboxyl O of C₄H₅O₆": 1, "H₂O": 6, "OH": 1}, "the_ligands'_movable_protons_are_on": {"alcohol O": 2, "carboxyl O": 1}, "free_energy_kJ_per_mol": 39}]}, "its_clusters_with_outer_waters": [{"hydrogen_bonds_given_to_the_outer_waters": 11, "hydrogen_bonds_taken_from_them": 3, "ωB97M-V_charge_on_them_e": 0.71, "B3LYP-D4_bonds_to_the_centre_Å": {"alcohol O of C₄H₄O₆": [2.025], "carboxyl O of C₄H₄O₆": [2.211], "H₂O": [2.208, 2.241, 2.272, 2.274, 2.3, 2.343]}, "ωB97M-V_chemical_potential_less_that_with_no_outer_waters_kJ_per_mol": -66.1}], "the_first_cluster's_B3LYP-D4_atoms_Å": "Hf 0.000 0.000 0.000; O -1.269 1.510 0.999; C -0.934 2.747 0.964; O -1.552 3.664 1.529; C 0.334 3.017 0.144; O 0.744 1.829 -0.450; C 1.448 3.594 1.039; O 1.742 2.743 2.134; C 2.715 3.774 0.197; O 3.783 3.137 0.655; O 2.755 4.440 -0.820; H 0.091 3.783 -0.614; H 1.145 4.592 1.395; O 0.539 -0.031 -2.279; O 0.096 -2.200 -0.664; O -1.891 -0.134 -1.132; O -1.322 -1.147 1.400; O 2.189 -0.582 -0.178; O 0.919 0.198 2.070; H 1.532 3.208 3.000; H 3.514 2.677 1.484; H 0.560 -0.935 -2.634; H 1.434 0.355 -2.453; H -0.737 -2.713 -0.553; H 0.789 -2.745 -0.201; H -2.739 -0.031 -0.608; H -1.968 0.429 -1.949; H -1.986 -0.675 1.954; H -1.740 -1.992 1.088; H 2.716 -0.899 0.589; H 2.753 -0.058 -0.791; H 0.299 0.121 2.846; H 1.314 1.111 2.142; O -0.990 2.578 5.348; H -0.815 1.642 5.084; H -1.111 2.566 6.310; O 1.130 3.981 4.358; H 1.848 3.962 5.008; H 0.377 3.496 4.782; O -3.186 0.099 2.972; H -3.854 -0.350 3.513; H -3.243 1.077 3.193; O -0.411 -5.177 1.664; H 0.422 -4.695 1.449; H -0.477 -5.153 2.631; O -1.712 1.398 -3.320; H -2.131 1.074 -4.132; H -0.795 1.067 -3.355; O 2.964 -1.671 2.182; H 2.296 -1.025 2.495; H 3.737 -1.584 2.760; O 1.786 -3.731 0.787; H 2.276 -3.096 1.362; H 2.466 -4.241 0.319; O 3.111 0.909 -2.258; H 3.798 0.654 -2.894; H 3.219 1.865 -2.121; O -0.664 0.087 4.255; H -0.475 -0.677 4.821; H -1.583 -0.043 3.928; O -2.067 -3.486 0.374; H -2.935 -3.834 0.123; H -1.587 -4.198 0.875; O -3.154 2.702 3.545; H -2.657 3.077 2.777; H -2.499 2.737 4.277; O -4.129 0.173 0.276; H -3.890 0.134 1.229; H -4.772 -0.540 0.145"}, {"species": "[Hf(C₄H₃O₆)(H₂O)₅]⁺", "spin": "singlet", "coordination_number": 8, "shape": "dodecahedral", "bonds_to_the_centre": [{"donor": "alcohol O of C₄H₃O₆", "B3LYP-D4_lengths_Å": [2.021], "ωB97M-V_bond_orders": [0.79]}, {"donor": "carboxyl O of C₄H₃O₆", "B3LYP-D4_lengths_Å": [2.159, 2.187], "ωB97M-V_bond_orders": [0.5, 0.48]}, {"donor": "H₂O", "B3LYP-D4_lengths_Å": [2.268, 2.271, 2.282, 2.288, 2.343], "ωB97M-V_bond_orders": [0.37, 0.36, 0.35, 0.35, 0.32]}], "ωB97M-V_charges_e": {"Hf": 1.76, "C₄H₃O₆": -1.82, "H₂O, on average": 0.21}, "the_ligands'_movable_protons_are_on": {"alcohol O": 1}, "most_positive_proton": {"on": "O", "ωB97M-V_charge_e": 0.446, "B3LYP-D4_bond_length_Å": 0.971}, "ωB97M-V_levels_eV": {"highest filled": -9.761, "lowest empty": 0.442}, "ωB97M-V_dipole_D": 31.72, "ωB97M-V_SMD_solvation_energy_kJ_per_mol": -579.0, "B3LYP-D4_zero_point_energy_kJ_per_mol": 537.1, "symmetry_number": 1, "searched": {"relaxations by the learned potential": 264, "constitutions ranked by DFT": 32, "forms that DFT began to relax": 9}, "other_forms": [{"form": "[Hf(C₄H₄O₆)(OH)(H₂O)₄]⁺", "spin": "singlet", "shape": "pentagonal bipyramidal", "donors": {"carboxyl O of C₄H₄O₆": 1, "alcohol O of C₄H₄O₆": 1, "H₂O": 4, "OH": 1}, "the_ligands'_movable_protons_are_on": {"alcohol O": 1, "carboxyl O": 1}, "free_energy_above_it_with_no_outer_waters_kJ_per_mol": {"ωB97M-V": 6.1, "PBE0-D3(BJ)": -1.0, "r²SCAN-D4": 4.5, "LC-ωPBE-D3(BJ)": 2.7}}, {"form": "[Hf(C₄H₃O₆)(H₂O)₄]⁺", "spin": "singlet", "shape": "capped octahedral", "donors": {"carboxyl O of C₄H₃O₆": 2, "alcohol O of C₄H₃O₆": 1, "H₂O": 4}, "the_ligands'_movable_protons_are_on": {"alcohol O": 1}, "free_energy_above_it_with_no_outer_waters_kJ_per_mol": {"ωB97M-V": 3.7, "PBE0-D3(BJ)": -3.0, "r²SCAN-D4": 4.2, "LC-ωPBE-D3(BJ)": -2.0}}], "B3LYP-D4_harmonic_wavenumbers_cm⁻¹": "34 60 71 84 102 116 135 141 147 158 170 181 186 202 209 214 218 232 235 240 247 270 284 293 299 314 319 331 340 360 368 373 382 390 405 408 431 525 551 573 581 598 618 640 641 646 741 769 864 881 972 1044 1114 1135 1191 1290 1306 1320 1324 1382 1432 1548 1552 1556 1585 1601 1653 1682 3005 3070 3685 3732 3735 3736 3739 3742 3812 3812 3814 3818 3828", "B3LYP-D4_atoms_Å": "Hf 0.000 0.000 0.000; O 0.314 -0.089 2.163; C -0.687 -0.486 2.886; O -0.677 -0.562 4.115; C -1.929 -0.818 2.041; O -1.506 -1.126 0.741; C -2.895 0.392 1.980; O -3.571 0.563 3.204; C -2.209 1.699 1.548; O -1.246 1.621 0.696; O -2.624 2.763 2.018; H -2.473 -1.660 2.498; H -3.611 0.152 1.170; O -0.262 -1.780 -1.413; O -1.229 0.801 -1.729; O 1.779 -1.358 0.384; O 1.460 0.225 -1.818; O 1.527 1.614 0.519; H -3.701 1.521 3.322; H -0.038 -1.676 -2.353; H -1.129 -2.216 -1.368; H -1.616 1.689 -1.659; H -1.053 0.622 -2.667; H 1.924 -1.592 1.316; H 1.870 -2.174 -0.136; H 2.413 0.161 -1.642; H 1.343 0.991 -2.406; H 1.343 2.140 1.316; H 1.801 2.241 -0.171", "forms_compared_with_outer_waters": {"about": "Each is from its own search, and as DFT left it. Their free energies are by ωB97M-V and the learned potential's vibrations, and are unsure by about 10 kJ/mol. ", "forms": [{"form": "[Hf(C₄H₃O₆)(H₂O)₅]⁺", "spin": "singlet", "shape": "dodecahedral", "donors": {"carboxyl O of C₄H₃O₆": 2, "alcohol O of C₄H₃O₆": 1, "H₂O": 5}, "the_ligands'_movable_protons_are_on": {"alcohol O": 1}, "free_energy_kJ_per_mol": 0}, {"form": "[Hf(C₄H₄O₆)(OH)(H₂O)₄]⁺", "spin": "singlet", "shape": "pentagonal bipyramidal", "donors": {"carboxyl O of C₄H₄O₆": 1, "alcohol O of C₄H₄O₆": 1, "H₂O": 4, "OH": 1}, "the_ligands'_movable_protons_are_on": {"alcohol O": 1, "carboxyl O": 1}, "free_energy_kJ_per_mol": 27}]}, "its_clusters_with_outer_waters": [{"hydrogen_bonds_given_to_the_outer_waters": 10, "hydrogen_bonds_taken_from_them": 5, "ωB97M-V_charge_on_them_e": 0.47, "B3LYP-D4_bonds_to_the_centre_Å": {"alcohol O of C₄H₃O₆": [2.099], "carboxyl O of C₄H₃O₆": [2.192, 2.26], "H₂O": [2.182, 2.212, 2.247, 2.281, 2.309]}, "ωB97M-V_chemical_potential_less_that_with_no_outer_waters_kJ_per_mol": -65.8}], "the_first_cluster's_B3LYP-D4_atoms_Å": "Hf 0.000 0.000 0.000; O 0.308 -0.466 2.189; C -0.715 -0.853 2.861; O -0.741 -0.964 4.097; C -1.956 -1.104 1.997; O -1.546 -1.254 0.663; C -2.943 0.087 2.090; O -3.654 0.072 3.306; C -2.237 1.430 1.874; O -1.225 1.447 1.100; O -2.682 2.437 2.454; H -2.480 -2.003 2.359; H -3.632 -0.038 1.233; O -0.517 -1.376 -1.745; O -1.176 1.285 -1.419; O 1.635 -1.488 0.052; O 1.395 0.483 -1.776; O 1.445 1.464 0.726; H -3.803 1.001 3.558; H -0.384 -0.940 -2.615; H -1.464 -1.670 -1.749; H -1.103 2.262 -1.243; H -1.043 1.133 -2.385; H 2.213 -1.485 0.858; H 1.521 -2.442 -0.248; H 2.334 0.201 -1.682; H 1.421 1.435 -2.048; H 1.367 1.924 1.609; H 2.256 1.825 0.264; O 4.087 -0.065 -1.537; H 4.301 -0.787 -0.924; H 4.589 -0.258 -2.345; O 1.542 3.161 -2.286; H 1.528 3.545 -3.175; H 0.760 3.534 -1.812; O -0.724 0.337 -3.943; H -1.458 0.207 -4.564; H 0.009 0.683 -4.476; O 3.563 2.496 -0.497; H 3.018 2.880 -1.218; H 3.933 1.674 -0.882; O 2.908 -1.217 2.436; H 2.030 -0.826 2.645; H 3.522 -0.466 2.422; O -3.163 -1.943 -1.376; H -2.831 -1.623 -0.502; H -3.710 -1.222 -1.721; O 1.309 -4.005 -0.625; H 0.367 -4.098 -0.320; H 1.281 -4.128 -1.587; O 1.254 2.811 2.996; H 1.018 2.241 3.776; H 2.089 3.243 3.231; O -0.765 4.393 1.782; H -1.522 3.812 2.028; H -0.005 3.942 2.209; O -1.186 -3.965 0.403; H -1.902 -4.271 -0.174; H -1.305 -2.984 0.455; O 0.612 1.231 5.112; H 1.410 0.960 5.589; H 0.201 0.389 4.800; O -0.718 3.890 -0.900; H -0.704 4.091 0.077; H -1.284 4.566 -1.301"}], "run_times": ["a search by a learned potential (OrbMol-v2, with a cheap continuum), with single points and forces by B3LYP-D4 in C-PCM water in PySCF, 2 runs (35 to 36 atoms): 1,148 to 1,413 s each on 16 vCPUs (AMD EPYC).", "relaxation of the likeliest forms by B3LYP-D4 in C-PCM water, in PySCF, 2 runs (32 to 36 atoms): 1,100 to 1,483 s each on 16 vCPUs (AMD EPYC, Intel Xeon).", "a search by a learned potential (OrbMol-v2, with a cheap continuum), with single points by B3LYP-D4 in C-PCM water in PySCF (3 atoms): 18 s on 8 vCPUs (AMD EPYC).", "relaxation of the likeliest forms by B3LYP-D4 in C-PCM water, in PySCF (3 atoms): 17 s on 4 vCPUs (AMD EPYC).", "vibrations by B3LYP-D4 in C-PCM water, in PySCF (3 atoms): 5 s on 4 vCPUs (AMD EPYC).", "def2-TZVPD single points in PySCF, in four functionals in SMD water, and in ωB97M-V also in C-PCM and a vacuum (3 atoms): 11 s on 4 vCPUs (AMD EPYC).", "def2-TZVPD single points in PySCF, in four functionals in SMD water, and in ωB97M-V also in C-PCM and a vacuum, 7 runs (26 to 33 atoms): 1,030 to 2,468 s each on 8 vCPUs (AMD EPYC).", "def2-TZVPD single points in PySCF, in four functionals in SMD water, and in ωB97M-V also in C-PCM and a vacuum (36 atoms): 962 s on 16 vCPUs (Intel Xeon).", "vibrations by B3LYP-D4 in C-PCM water, in PySCF, 4 runs (26 to 30 atoms): 1,205 to 2,703 s each on 16 vCPUs (AMD EPYC).", "vibrations by B3LYP-D4 in C-PCM water, in PySCF, 2 runs (33 to 36 atoms): 1,240 to 2,237 s each on 32 vCPUs (AMD EPYC).", "a search of outer waters by a learned potential (OrbMol-v2, with a cheap continuum), 5 runs (65 to 72 atoms): 1,055 to 2,187 s each on 32 vCPUs (AMD EPYC, Intel Xeon).", "relaxation with outer waters by B3LYP-D4 in C-PCM water, in PySCF, 10 runs (65 to 72 atoms): 1,047 to 2,513 s each on 32 vCPUs (AMD EPYC, Intel Xeon).", "a search of outer waters by a learned potential (OrbMol-v2, with a cheap continuum), with a closed-shell stand-in for the centre, 5 runs (65 to 72 atoms): 2,110 to 2,873 s each on 32 vCPUs (AMD EPYC).", "def2-TZVPD single points in PySCF, in three functionals in SMD water, 2 runs (69 to 72 atoms): 1,398 to 2,538 s each on 60 vCPUs (Intel Xeon).", "def2-TZVPD single points in PySCF, in three functionals in SMD water, 3 runs (65 to 66 atoms): 1,263 to 1,808 s each on 32 vCPUs (Intel Xeon).", "vibrations with outer waters by B3LYP-D4 in C-PCM water, in PySCF, 9 runs (65 to 69 atoms): 2,788 to 5,833 s each on 32 vCPUs (AMD EPYC, Intel Xeon)."]}